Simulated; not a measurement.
{"material": "amorphous In₁₄Ga₈Te₇₃Se₅", "nominal_atomic_percent": {"Ga": 8.0, "In": 14.0, "Se": 5.0, "Te": 73.0}, "how_its_cells_were_made": "A learned potential (a NEP) cooled 6 melts of about 100 atoms (starting temperature 1200 K) at 0.7 K/ps, under 0.3 GPa, and another, PET-MAD, annealed them. VASP, in r²SCAN+rVV10 without spin, then relaxed each glass's atoms and volume at 0 K. The melts were cooled under a load, which was chosen to bring six trial glasses near their measured densities. So fast a quench leaves more disorder than a real glass has, and the composition may really crystallise or unmix.", "cell": "Number 4 of 6. One cell's values scatter about the glass's.", "atoms_in_the_cell": {"Ga": 8, "In": 14, "Se": 5, "Te": 73}, "structure": {"method": "A learned potential's quench, last relaxed in r²SCAN+rVV10 by our DFT code.", "cubic_cell_side_angstrom": 15.153, "positions_angstrom": {"Ga": [[11.14, 13.57, 0.18], [2.77, 10.71, 6.85], [4.4, 6.51, 12.46], [11.75, 5.83, 6.82], [9.02, 3.34, 5.61], [6.39, 5.84, 1.0], [3.5, 3.05, 7.64], [10.43, 9.62, 6.1]], "In": [[8.49, 6.88, 4.92], [14.66, 1.12, 6.34], [8.91, 11.34, 9.79], [0.22, 9.59, 9.45], [8.08, 8.16, 13.19], [11.07, 5.11, 12.69], [10.95, 1.65, 14.04], [14.16, 2.19, 10.4], [12.54, 8.46, 3.65], [7.57, 4.14, 12.87], [6.76, 10.46, 6.79], [5.42, 3.51, 4.41], [4.39, 9.83, 10.41], [1.37, 13.92, 9.37]], "Se": [[5.34, 4.9, 14.11], [0.81, 11.67, 7.93], [9.14, 11.54, 6.77], [9.87, 8.96, 3.84], [9.65, 3.92, 14.61]], "Te": [[15.04, 10.87, 0.49], [9.94, 14.97, 9.01], [9.73, 4.72, 3.35], [5.53, 1.46, 8.16], [8.81, 6.18, 11.29], [3.55, 10.93, 2.74], [11.6, 0.7, 5.46], [12.56, 9.19, 9.4], [13.49, 6.13, 8.79], [5.0, 14.98, 2.35], [13.16, 6.61, 13.67], [5.55, 0.69, 5.06], [0.35, 13.86, 4.92], [13.71, 13.89, 14.86], [7.51, 13.77, 9.69], [13.82, 15.04, 8.78], [12.43, 1.64, 2.73], [6.76, 12.16, 13.53], [9.76, 7.41, 7.46], [5.25, 5.58, 10.16], [13.82, 4.7, 0.58], [11.25, 13.29, 4.42], [4.34, 7.03, 4.77], [3.65, 8.49, 7.91], [13.71, 1.61, 0.01], [2.74, 4.4, 9.75], [12.48, 5.66, 4.31], [3.31, 1.97, 11.63], [2.96, 2.68, 1.06], [14.9, 3.71, 8.14], [4.74, 12.42, 6.84], [10.94, 3.4, 7.34], [5.33, 8.93, 13.04], [4.18, 6.83, 2.03], [1.6, 9.56, 11.93], [9.64, 10.48, 12.66], [13.01, 9.89, 6.07], [6.96, 4.81, 6.38], [8.41, 7.42, 0.68], [0.76, 12.95, 11.95], [11.51, 2.7, 11.3], [10.63, 11.44, 1.61], [1.38, 10.47, 4.5], [13.63, 13.1, 3.08], [7.14, 3.58, 2.18], [1.42, 4.99, 1.15], [2.86, 4.15, 5.34], [7.18, 1.65, 11.72], [12.8, 13.32, 11.85], [2.18, 12.64, 1.11], [1.14, 8.44, 0.84], [10.06, 0.42, 1.5], [1.57, 0.81, 2.8], [3.53, 12.73, 12.8], [7.09, 9.21, 9.3], [12.2, 9.26, 12.24], [7.22, 13.26, 2.39], [6.4, 11.03, 1.17], [7.91, 2.54, 9.18], [7.46, 14.63, 14.26], [15.02, 2.72, 3.92], [2.36, 0.58, 7.32], [4.34, 12.69, 9.99], [10.15, 14.2, 12.96], [0.59, 7.91, 3.52], [6.44, 8.92, 4.42], [1.01, 7.34, 8.01], [11.47, 12.59, 9.35], [0.72, 2.39, 12.56], [3.78, 0.09, 13.88], [12.25, 9.32, 0.77], [8.4, 0.8, 5.14], [1.8, 6.8, 12.56]]}}, "density": {"method": "The volume that VASP's r²SCAN+rVV10 gave after the learned potential's quench.", "known_error": "It was about 4% under the measured density in 32 chalcogenide glasses and films.", "g_per_cm3": 5.67}, "thermal_conductivity": {"method": "Calculated by the harmonic theory of Allen and Feldman, in r²SCAN+rVV10 without spin, by our plane-wave PAW DFT code. That relaxed the cell's atoms again at its volume, to 0.003 eV/Å, and found its force constants by perturbation theory, at 420 eV and Γ. They were interpolated to 4×4×4 wavevectors. The long-ranged forces of the Born charges are left out in this cell, where the filled and empty levels at that k-point, which may be a defect's, lie within 0.5 eV, and the levels there are smeared by 0.05 eV. A mode's diffusivity sums its couplings to the others by the heat flux, and we gave that sum's delta function a Gaussian's standard deviation of 0.28 meV, which is four spacings of the lower half of the modes. The modes have Bose–Einstein statistics, and the structure is frozen at every temperature. Anharmonicity, the long free paths of sound waves, any electrons' heat and a film's interfaces are left out.", "known_error": "It usually reads low, and it failed its check on changes. For about 35 chalcogenide glasses and films at room temperature, it gave a median of about 0.75 of the measured value, and 0.6 to 1.15 for eight in ten. Most bulk selenides read about 0.7, as did Ge₂Sb₂Te₅, the best-measured film, while one laboratory's films and two Te-rich glasses mostly read high. It followed the changes among bulk Ge–Ga–Se glasses, but among like tellurides it did worse than assuming none. Other temperatures are unchecked, and many such glasses soften or crystallise below 600 K.", "at_300_k_w_per_m_k": 0.14, "along_x_y_and_z_at_300_k_w_per_m_k": [0.155, 0.145, 0.121], "by_temperature_w_per_m_k": {"100 K": 0.132, "150 K": 0.137, "200 K": 0.139, "250 K": 0.14, "300 K": 0.14, "400 K": 0.141, "500 K": 0.141, "600 K": 0.141}}, "run_times": ["r²SCAN+rVV10 relaxation, perturbation theory and Allen–Feldman sums in our DFT code (100 atoms): 4,392 s on 16 vCPUs (AMD EPYC)."]}